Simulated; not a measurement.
{"formula": "FePt4", "space_group": "R-3m", "property": "magnetic ground state among collinear orders", "method": {"name": "r²SCAN", "program": "dft", "known_error": "On metals of V to Ni other than oxides and halides in our tests, it told rightly whether a magnet has a net moment or is an antiferromagnet in 82 of 96, made strong magnets' net moments 14% too large on average, and gave moments to 13 of 22 that have no magnetic order. Its competing phases and elements may have used any of our builds. Put on one zero, their energies agreed within 0.13 meV per atom in nine of ten, but about one magnetic run in fifty ended in another state."}, "notes": ["The moments are spins alone, and a site's is that within a sphere whose radius is about 0.4 of its atom's shortest bond.", "A label such as Pt1 counts that element's sites, in the structure's order.", "The values with spin–orbit coupling rest on a further run, with no atom moved and the spins started along c. All the others leave it out.", "The polarisation is averaged over about 0.1 eV.", "Moments that are too large can reverse the polarisation's sign, as they do in iron.", "Another structure of this formula, one from Alexandria in space group I4/m, lies 47 meV per atom below the crystal.", "r²SCAN puts the magnetic metals Cr, Fe and Co too low in energy beside many of their compounds, so one that has been made can seem unstable, most of all where that element is among its competing phases.", "In our tests r²SCAN made most magnetic metals' net moments too large, a few by over half. A weak moment can be several times too large, and even a large one may not be real."], "caution": "Some of these results are doubtful; see the notes after them.", "values": {"magnetic_order": "ferromagnetic", "kind_of_order_is_decided_in_this_method": true, "net_moment_μB_per_formula_unit": 4.05, "magnetisation_T": 0.64, "site_moments_μB": {"Fe": 3.28, "Pt1": 0.07, "Pt2": 0.36}, "spin_polarisation_at_fermi_level_percent": 0, "with_spin_orbit": {"sizes_of_spin_moments_μB": {"Fe": 3.26, "Pt": {"from": 0.04, "to": 0.33}}, "net_spin_moment_μB_per_formula_unit": 3.89}, "without_it_on_the_same_k_points": {"sizes_of_spin_moments_μB": {"Fe": 3.28, "Pt": {"from": 0.04, "to": 0.35}}, "net_spin_moment_μB_per_formula_unit": 3.96}, "list_of_orders": [{"order": "parallel spins", "energy_meV_per_magnetic_atom": 0}, {"order": "spins opposed in none of the Fe–Fe pairs at 2.75 Å and all at 11.40 Å", "energy_meV_per_magnetic_atom": 10.4}, {"order": "spins opposed in 1/3 of the Fe–Fe pairs at 2.75 Å and 1/6 at 11.40 Å", "energy_meV_per_magnetic_atom": 128}, {"order": "spins opposed in 1/3 of the Fe–Fe pairs at 2.75 Å and 5/6 at 11.40 Å", "energy_meV_per_magnetic_atom": 135}]}, "structure": {"cell": {"a": 2.754, "c": 33.817}, "sites": [["Fe", "3a", 0, 0, 0], ["Pt", "6c", 0, 0, 0.2014], ["Pt", "6c", 0, 0, 0.3948]], "relaxed_in": "r²SCAN", "starting_structure": "a guess, made by putting other elements into another crystal's structure, and relaxing or resizing it with learned potentials"}, "ground_state": {"method": "r²SCAN", "program": "dft", "energy_above_hull_meV_per_atom": 112}, "notes_on_the_results": {"notes": ["By their coarse meshes of k-points, the list's energies can be several meV off.", "This is the lowest state found from nine collinear starts. The list's distances and energies, per Fe, are from rougher runs with fewer k-points, on the structure relaxed from parallel spins. With the full k-points, and relaxed only where that promised a gain, the best other state lies 4.5 meV per Fe higher. The list leaves out further states, from +189 up."]}}